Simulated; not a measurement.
{"formula": "Sr6Br7Cl5", "space_group": "Amm2", "property": "relaxed structure and formation energy", "method": {"name": "r²SCAN+rVV10", "program": "dft"}, "notes": ["A learned potential took the relaxation's first steps, and DFT finished it. No distortion of lower symmetry was looked for, except any that an order of spins or orbitals brings, so the crystal may be unstable against one.", "The hull is built from a list of measured and predicted phases of these elements, in the same method. Most of those were relaxed by a learned potential and then loosely by DFT, which in a few left the potential's cell as it was.", "A label such as Sr1 counts that element's sites, in the structure's order.", "The formation energy is relative to fcc Sr (ferromagnetic in r²SCAN+rVV10, unlike the real metal; the moments lower that metal by about 8 meV per Sr atom), solid Br₂ and Cl₂ molecules.", "Our list of phases has no other structure of this formula, so none was compared.", "The gap of a halide in r²SCAN+rVV10 is typically 25 to 35% too narrow, by our tests."], "values": {"formation_energy_eV_per_atom": -2.565, "energy_above_hull_meV_per_atom": 99, "cohesive_energy_eV_per_atom": 4.15, "band_gap_eV": 5.24, "gap_is_direct": true, "least_direct_gap_eV": 5.24, "density_g_per_cm3": 3.23, "volume_Å3_per_atom": 36.05, "magnetic_order": "none", "dimensions_of_bonding": 3, "is_polar": true, "nearest_neighbours_Å": {"Sr–Cl": 2.83, "Sr–Br": 2.97}, "neighbours": {"Sr1": "1 Cl at 2.83 Å and 5 Br (1 at 2.97 and 4 at 3.04 Å) [SrClBr₅ octahedron, angles 82 to 98°]", "Sr2": "4 Cl at 2.90 Å and 2 Br at 3.03 Å [SrCl₄Br₂ octahedron, angles 78 to 103°]", "Sr3": "3 Cl (1 at 2.89 and 2 at 2.90 Å) and 3 Br (2 at 3.03 and 1 at 3.04 Å) [SrCl₃Br₃ octahedron, angles 75 to 106°]", "Sr4": "2 Cl at 2.88 and 2.89 Å and 4 Br at 3.03 Å [SrCl₂Br₄ octahedron, angles 83 to 97°]", "Br1, Br2 and Br3": "3 Sr at 2.97 to 3.04 Å", "Cl1, Cl2 and Cl3": "3 Sr at 2.83 to 2.90 Å"}, "lowest_mixture_of_other_formulas": [{"formula": "SrBrCl", "space_group": "Pnma", "share_of_atoms": 0.833, "formation_energy_eV_per_atom": -2.713, "structure_is_from": "our own calculations"}, {"formula": "SrBr2", "space_group": "P4/n", "share_of_atoms": 0.167, "formation_energy_eV_per_atom": -2.424, "structure_is_from": "the Materials Project"}], "energy_above_that_mixture_meV_per_atom": 99}, "structure": {"cell": {"a": 13.684, "b": 10.05, "c": 9.439}, "sites": [["Sr", "2a", 0, 0, 0], ["Sr", "2b", 0.5, 0, 0.4885], ["Sr", "4c", 0.1716, 0, 0.4803], ["Sr", "4c", 0.3336, 0, 0.9845], ["Br", "2a", 0, 0, 0.6849], ["Br", "4e", 0.5, 0.1988, 0.9815], ["Br", "8f", 0.1676, 0.1985, 0.9973], ["Cl", "2a", 0, 0, 0.3002], ["Cl", "4c", 0.3336, 0, 0.6792], ["Cl", "4c", 0.3374, 0, 0.2906]], "relaxed_in": "r²SCAN+rVV10", "before_relaxation": {"source": "a calculated one from the Alexandria database", "space_group": "Amm2", "cell": {"a": 13.836, "b": 10.198, "c": 9.615}, "sites": [["Sr", "2a", 0, 0, 0], ["Sr", "2b", 0.5, 0, 0.4822], ["Sr", "4c", 0.1725, 0, 0.4781], ["Sr", "4c", 0.3342, 0, 0.9806], ["Br", "2a", 0, 0, 0.6832], ["Br", "4e", 0.5, 0.198, 0.9808], ["Br", "8f", 0.1671, 0.1977, 0.9893], ["Cl", "2a", 0, 0, 0.299], ["Cl", "4c", 0.3342, 0, 0.6746], ["Cl", "4c", 0.3358, 0, 0.2872]]}}, "notes_on_the_results": {"notes": ["Through its 2 to 5 Br and 1 to 4 Cl, each Sr shares edges with 2 Sr, and corners with 8 Sr (Sr–Cl/Br–Sr 126 to 132°).", "The relaxed crystal is itself among the listed phases, one from Alexandria.", "No moments survive from a start with parallel spins.", "The band gap is direct, at Γ."], "on_the_method": {"known_error": "On compounds with a large volume per atom in our tests, it missed measured formation enthalpies by 0.06 eV per atom and volumes by 1.7% on average. Its competing phases and elements may have used any of our builds. Put on one zero, their energies agreed within 0.13 meV per atom in nine of ten, but about one magnetic run in fifty ended in another state."}}, "run_times": {"relaxation_and_ground_state": ["The learned potential PET-MAD, first guess at the structure, which DFT may not use (18 atoms): 12 s on 4 vCPUs (AMD EPYC).", "r²SCAN+rVV10 single point (18 atoms, 16 k-points, spin-polarised): 44 s on 4 vCPUs (Intel Xeon).", "r²SCAN+rVV10 relaxation, 2 runs (18 atoms): 11 s (16 k-points, 5 steps) and 24 s (64 k-points, 2 steps) on 16 vCPUs.", "r²SCAN+rVV10 single point with band energies (18 atoms, 16 k-points, bands at 44 k-points): 24 s on 16 vCPUs (Intel Xeon).", "r²SCAN+rVV10 single point with band energies (18 atoms, 16 k-points, bands at 5 k-points): 34 s on 4 vCPUs (Intel Xeon).", "Together these used 22 vCPU-minutes."]}}